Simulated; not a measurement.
{"formula": "Pd8Al21", "space_group": "I4_1/a", "property": "surface energy and work function", "of": {"face": "(1 0 1)", "termination": "Al, with PdAl3 at 0.48 Å beneath it as cut"}, "method": {"name": "r²SCAN on a slab", "program": "dft", "known_error": "In our r²SCAN tests, work functions were 0.2 eV too low on average and up to 0.7 (37 faces of 16 crystals), and five elements' mean surface energies within 21% of measurement; compounds' are untested."}, "notes": ["The surface stress is rough: in our test on one face of a metal, it went from 0.8 to 1.9 N/m with the mesh and the thickness.", "The cut breaks 29.3 Al–Al (2.67 to 3.22 Å) and 22.0 Pd–Al (2.56 to 3.07 Å) bonds per nm², for the two new faces together.", "The slab is bare and stoichiometric. A learned potential (PET-OMat) chose its cut and starting positions, from which r²SCAN relaxed it. A reconstruction may have been missed, and no other thickness was tried."], "structure": {"origin_choice": 2, "cell": {"a": 12.979, "c": 10.684}, "sites": [["Pd", "16f", 0.0933, 0.1195, 0.9694], ["Pd", "16f", 0.0999, 0.4635, 0.6688], ["Al", "4a", 0, 0.25, 0.125], ["Al", "16f", 0.0088, 0.4679, 0.145], ["Al", "16f", 0.054, 0.1608, 0.7249], ["Al", "16f", 0.0711, 0.1565, 0.3524], ["Al", "16f", 0.0865, 0.498, 0.4267], ["Al", "16f", 0.2105, 0.032, 0.1493]], "relaxed_in": "r²SCAN", "starting_structure": "a calculated one from the Materials Project", "slab": {"atoms": 116, "thickness_A": 16.5, "surface_cell": {"a": 10.62, "b": 10.62, "gamma": 104.7}}}, "values": {"surface_energy_J_per_m2": 1.36, "work_function_eV": 4.32, "tensile_surface_stress_averaged_over_directions_N_per_m": 2.1, "outer_atoms_move_out_from_slab_middle_A": {"Al": -0.4}}, "ground_state": {"method": "r²SCAN", "program": "dft", "energy_above_hull_meV_per_atom": 0, "magnetic_order": "none"}, "notes_on_the_results": {"notes": ["Another cut of this face gives 1.33 J/m²."]}, "run_times": {"this_property": ["The learned potential PET-OMat, first guess at the structure, which DFT may not use (58 atoms): 13 s on 4 vCPUs (Intel Xeon).", "The learned potential PET-OMat, screening and relaxations of candidate slabs, 8 runs: from 7 s (at most 112 atoms) to 13 min (at most 200 atoms, 12 faces) on 16 vCPUs, summing to 19 min.", "r²SCAN relaxation in a fixed cell, 7 runs (116 atoms, cell with vacuum): from 2.2 min (16 k-points, 5 steps) to 4.0 min (16 k-points, 6 steps) on 16 vCPUs (AMD EPYC), summing to 21 min.", "r²SCAN single point, 10 runs: from 1.9 min (58 atoms, 288 k-points) to 4.9 min (116 atoms, 36 k-points, cell with vacuum) on 16 vCPUs (AMD EPYC), summing to 32 min.", "Together these used 19 vCPU-hours.", "These runs were for 7 cuts of its faces together."]}}